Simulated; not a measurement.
{"formula": "Ba2FeMoO6", "space_group": "Immm", "property": "refractive index and optical absorption", "method": {"name": "r²SCAN+U by independent particles, moved to HSE06's gap, without excitons, local fields, phonons or spin–orbit coupling", "program": "dft", "known_error": "We have no test on magnets, and in our tests on 54 other crystals with direct gaps over 1.2 eV, it missed the refractive index measured below the gap by 3% on average."}, "notes": ["In a magnet one shift for all transitions is crude, and those within an ion's own shell, which colour many such crystals, are missing.", "The onsets share the error of HSE06's gap. In our tests on 44 magnetic insulators of 3d metals, HSE06 missed the measured gap, mostly an edge of absorption, by 0.7 eV on average, and was usually too wide.", "The remaining notes are on the crystal's structure and ground state.", "In our tests on oxides, the gap in r²SCAN with a U missed measured ones by 0.5 eV on average, and was about as often too wide as too narrow.", "r²SCAN+U can choose the wrong magnetic order, or give one to a crystal that really has none.", "With a U, an order of the d orbitals can distort a crystal far more than it really does."], "caution": "Some of these results are doubtful; see the notes after them.", "values": {"refractive_index_at_long_wavelengths": 2.47, "electronic_permittivity": 6.1, "refractive_index_at_589_nm": 2.08, "refractive_index_at_589_nm_by_polarisation": {"along a": 2.07, "along b": 2.19, "along c": 2.04}, "abbe_number": null, "onset_of_direct_absorption_at_1_per_μm_eV": 1.57, "onset_above_band_gap_eV": 0.45, "onset_of_direct_absorption_at_10_per_μm_eV": 1.63, "direct_absorption_at_589_nm_per_μm": 16, "efficiency_of_an_ideal_solar_cell_0.5_μm_thick_by_direct_absorption_percent": 16.3}, "structure": {"cell": {"a": 5.689, "b": 5.765, "c": 8.213}, "sites": [["Ba", "4i", 0, 0, 0.2482], ["Fe", "2b", 0, 0.5, 0.5], ["Mo", "2d", 0.5, 0, 0.5], ["O", "4j", 0.5, 0, 0.2654], ["O", "8n", 0.2394, 0.2631, 0]], "relaxed_in": "r²SCAN+U (U = 2.5 eV on Fe and 2.7 eV on Mo)", "starting_structure": "a measured one from the Crystallography Open Database"}, "ground_state": {"method": "r²SCAN+U", "program": "dft", "energy_above_hull_meV_per_atom": 0, "magnetic_order": "antiferromagnetic"}, "notes_on_the_results": {"notes": ["Every transition is moved up by 0.32 eV, which makes the least direct gap 1.11 eV, as in HSE06. That is also its band gap.", "The transition across r²SCAN+U's least direct gap is forbidden or nearly so: its Kane energy 2|p|²/m is under 0.01 eV. The first transition at that point whose mean Kane energy is 1 eV or more lies 2.61 eV higher.", "Direct absorption that is under 1 per μm, but can still matter in a thick piece, begins at the least direct gap of 1.11 eV.", "The polarisations' onsets lie close together: their spread, from where one reaches 1 per μm to where all do, is 0.07 eV.", "Up to 8 eV, the mean ε₂, smoothed, has peaks of 3.9 at 1.8 eV, 9.1 at 4.6 eV and 3.2 at 5.6 eV.", "Light of 589 nm lies above the direct gap, so the index there is the real part of a complex one, which we haven't tested and which can change fast with the wavelength. The mean index doesn't rise from 656 nm to 486, where it is 2.49 and 2.30, so it has no Abbe number.", "Sunlight (AM1.5G) offers 43.9 mA/cm² above the band gap of 1.11 eV, of which a film 500 nm thick on a mirror, with no reflection at its front, absorbs 22.0. With only the radiative loss of a perfect absorber with that gap, a film's efficiency would be 16.3%.", "The order of its spins splits polarisations that the given structure makes alike, so the spread of the onsets is unsure, and the birefringence may owe something to that order.", "The remaining notes are on the crystal's structure and ground state.", "The crystal's structure is within 0.1 Å of space group Fm-3m.", "The crystal's relaxation began in space group Fm-3m with 10 atoms in the primitive cell, and didn't keep that symmetry."]}, "run_times": {"this_property": ["HSE06 single point with band energies, 2 runs (20 atoms, 30 k-points, bands at 3 k-points, spin-polarised): 5.5 to 6.8 min each on 16 vCPUs.", "PBEsol+U single point, 2 runs (20 atoms, 15 k-points, spin-polarised): 13 to 29 s each on 4 vCPUs (Intel Xeon).", "PBEsol+U search for the lowest filling of the orbitals (20 atoms, 15 k-points, spin-polarised, light settings): 65 s on 4 vCPUs (Intel Xeon).", "r²SCAN+U single point with independent-particle optics, 2 runs (20 atoms, 160 k-points, spin-polarised): 98 s (1 k-point for the optics, 66 empty bands) and 78 min (99 empty bands) on 16 vCPUs (AMD EPYC).", "Together these used 25 vCPU-hours."]}}